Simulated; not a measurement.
{"formula": "C8H18N4O3", "space_group": "C2/c", "property": "orbital make-up of the electronic states", "method": {"name": "r²SCAN+rVV10, with Löwdin's projections of the states", "program": "our DFT code", "known_error": "In our tests on 61 crystals, our DFT code and VASP agreed within 0.05 eV on a centre and 1 point on a share nine times in ten, but another choice of orbitals often changes a share by 10 to 60% of itself, and typically moves a centre by 0.1 eV, or by 0.3 for an early metal's d and 0.7 for a metal's p."}, "notes": ["Our DFT code projects the states on free atoms' orbitals, made orthogonal by Löwdin's method, and our own script averages over energy, so counts and shares are approximate.", "A shell's centre is the mean energy of the middle 80% of its filled states, over all its element's atoms, and its marks are the means around their 10% and 90% points. Its count includes its share of the bonds, so a formally empty shell has one too.", "Energies are from the valence-band top, and states are counted down to −12 eV. A shell may have gaps between its marks, so its centre is a mean and needn't be a level. Weight in a distant band can pull a mark far out, and the centre too.", "The shares of the highest filled and the lowest empty state are means over any states that are degenerate with them. Those within 0.3 eV can differ, since a flatter band nearby can outweigh that state.", "The rest of the states lies in shells that aren't named, such as most elements' outer s, or in no orbital, as between the atoms.", "The remaining notes are on the crystal's structure and ground state.", "In a crystal of molecules, the gap in r²SCAN+rVV10 was typically 35 to 45% narrower than by G₀W₀ in our tests."], "caution": "Some of these results are doubtful; see the notes after them.", "values": {"filled_shells": {"C 2p": {"electrons_per_atom": 2.7, "centre_eV": -5.79, "lower_mark_eV": -9.4, "upper_mark_eV": -2.7}, "H 1s": {"electrons_per_atom": 0.7, "centre_eV": -5.78, "lower_mark_eV": -10.5, "upper_mark_eV": -1.9}, "O 2p": {"electrons_per_atom": 4.6, "centre_eV": -3.93, "lower_mark_eV": -7.9, "upper_mark_eV": -1.1}, "N 2p": {"electrons_per_atom": 3.5, "centre_eV": -4.61, "lower_mark_eV": -9.8, "upper_mark_eV": -0.3}}, "shares_within_0.3_eV_of_the_valence_band_top_percent": {"N 2p": 64, "H 1s": 12, "O 2p": 8, "C 2p": 7, "the rest": 9}, "shares_within_0.3_eV_of_the_conduction_band_bottom_percent": {"H 1s": 36, "C 2p": 23, "N 2p": 5, "O 2p": 2, "the rest": 34}, "shares_of_the_highest_filled_state_percent": {"N 2p": 68, "H 1s": 15, "C 2p": 5, "O 2p": 4, "the rest": 8}, "shares_of_the_lowest_empty_state_percent": {"C 2p": 32, "H 1s": 29, "N 2p": 5, "O 2p": 2, "the rest": 32}}, "structure": {"cell": {"a": 18.894, "b": 4.6, "c": 12.362, "beta": 115.49}, "sites": [["C", "8f", 0.0655, 0.1716, 0.0597], ["C", "8f", 0.1302, 0.0773, 0.4566], ["C", "8f", 0.145, 0.2243, 0.164], ["C", "8f", 0.2076, 0.0208, 0.5638], ["H", "8f", 0.0016, 0.4666, 0.1898], ["H", "8f", 0.0181, 0.0291, 0.6595], ["H", "8f", 0.0506, 0.3584, -0.0017], ["H", "8f", 0.1178, 0.0986, 0.8903], ["H", "8f", 0.132, 0.2835, 0.4139], ["H", "8f", 0.1442, 0.432, 0.2062], ["H", "8f", 0.1585, 0.0478, 0.23], ["H", "8f", 0.222, 0.2042, 0.6265], ["H", "8f", 0.254, -0.0091, 0.5348], ["O", "4e", 0, 0.6047, 0.25], ["O", "8f", 0.2045, 0.2418, 0.1233], ["N", "8f", 0.0055, 0.1471, 0.1029], ["N", "8f", 0.0689, 0.0971, 0.4982]], "relaxed_in": "r²SCAN+rVV10", "starting_structure": "a measured one from the Crystallography Open Database"}, "ground_state": {"method": "r²SCAN+rVV10", "program": "our DFT code", "energy_above_hull_meV_per_atom": 242, "magnetic_order": "none"}, "notes_on_the_results": {"notes": ["What a shell has below the lowest energy that is counted, as in the 2s bands of N, O and F, is left out, so its count can be short. That limit may run through a band here, so the marks and centres of H 1s may depend on it.", "The remaining notes are on the crystal's structure and ground state.", "Its volume ends 5% smaller than in the measured structure from which it began. The calculation leaves out thermal and zero-point expansion."]}, "run_times": {"this_property": ["Our DFT code, r²SCAN+rVV10 single point with density of states (66 atoms, 6×6×6 k-mesh, 13×13×13 k-mesh for the density of states): 7.5 min on 16 vCPUs (Intel Xeon)."]}}